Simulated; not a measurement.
{"film": "amorphous In–Zn oxide (In:Zn = 1:3)", "defect": "an oxygen vacancy", "method": "Plane-wave PAW DFT in VASP 6.6.1, with the potentials In_d, Ga_d_GW, Zn, O and H, at 450 eV, in a periodic amorphous cell of about 72 metal atoms, made self-consistent at the one k-point (¼, ¼, ¼). Each run begins with a rough one in PBEsol, which in a charged cell gives a BRMIX warning, as it starts from neutral atoms. Every run is a single point at a structure that r²SCAN relaxed in our DFT code, in a cell that a learned potential had quenched. A defect's structure is a minimum from a search about one site. It needn't be the lowest there, nor its charge the stable one. The cell has one defect for about 100 O, and a uniform background cancels any charge. Its O are matched to the perfect film's by the least movement, which also names any vacant site, and a distance from the defect is from the nearest of that site and its H. The O K edge is the absorption of X-rays by one O's 1s electron, in the dipole approximation, as the mean of three polarisations. The cell is made self-consistent, without spin, with a whole 1s electron or half of one taken from that O and from the cell, in the meta-GGA r²SCAN or LAK. With that density held, the empty levels are found at four special k-points. A line's energy is its level, plus the cost in total energy of the whole hole in the same functional, plus one constant for each method, which puts crystalline ZnO's highest peak at 537.6 eV, the median of seven published spectra, which span 1.1 eV. Lines are Gaussians, 1 eV wide at half height, and there are no vibrations or excitations of a second electron. Everything is for 528 to 548 eV. The edge is where the cross-section first reaches 0.25 Mb, the mean energy is weighted by it, and a peak is a maximum that stands out by 3% of the highest. An initial-state shift is the depth of r²SCAN's 1s level with no hole, less the mean in the perfect cell. For that, the levels of the half of the atoms that lie furthest from the defect are aligned with the perfect cell's. The O is the hydroxyl's, or at a vacancy the one within 4 Å whose level the vacancy changes most, up or down. It's compared with the O at the same site of the perfect film. A film's spectrum would be the mean over all its O. In, Ga and Zn count as bonded to O within 2.65, 2.35 and 2.5 Å, and to H within 2.45, 2.2 and 2.25, and H to O within 1.3.", "film's_making": "The film is modelled by 7 cubic, periodic and stoichiometric cells of 153 atoms, with no surface and no hydrogen of their own. A learned potential cooled each from a melt, at 30 K/ps from 1,900 to 700 K, at no pressure. Most compositions were cooled more slowly, but those like this one then tend to crystallise. 3 more of this film's cells were dropped for beginning to crystallise. r²SCAN relaxed the cells to zero pressure, though a cube keeps a shear stress of about 1 GPa, and aged them: it put a vacancy (neutral, and +2) or a proton at each O, or a hydride beside each metal atom, relaxed, undid that and relaxed again, and kept any form that was over 0.04 eV lower with no O–O or metal–metal bond. A wider search can still find lower ones. A sputtered or ALD film isn't made so, and its structure may differ.", "known_errors": "At three sites in r²SCAN with a whole hole, a 3×3×3 mesh in place of the four k-points changed the cross-section by 1% on average, and moved the edge and peaks by at most 0.1 eV, though a faint peak can come or go. No larger cell was tried, and no second code has repeated a spectrum.", "lab_check": "Six measured peaks of crystalline β-Ga₂O₃, In₂O₃ and Mg(OH)₂ were compared with our nearest ones. On the scale that we had fixed beforehand, from the highest peaks of ZnO and MgO, r²SCAN's with a whole hole were 1.0 eV off on average, or 30% of the peaks' spacing, which misses our bar of 15%. That matched different peaks of MgO, so after seeing the spectra we set the scale here on ZnO alone. On it the miss is 0.5 eV (15%) with a whole hole in either functional, which is no fresh test. Half a hole does as well on the oxides, but gives no separate first peak in the hydroxide. The heights weren't checked, and we found no measured spectrum of a film like these or of a defect.", "series": "O K edges: oxygen vacancies in amorphous In–Zn oxide (In:Zn = 1:3)", "cell": {"name": "cell 3, site 77", "atoms_with_no_defect": "In18 Zn54 O81", "side_Å": 12.39, "film's_density_g/cm³": 6.03}, "charge": "0", "metals_about_the_vacant_site_in_the_perfect_film": "In2Zn2", "atoms_within_4_Å_of_the_defect_or_described_below,_by_their_numbers_in_this_cell,_xyz_in_Å": "the vacant site: 0.00 0.00 0.00; Zn 52: -0.16 -0.62 1.50; In 4: 1.32 -1.31 -0.82; Zn 36: -2.11 -0.70 -0.07; In 0: 2.00 1.40 0.96; O 141: -2.32 1.37 0.15; O 138: 1.14 0.07 -2.46; Zn 39: -0.86 2.57 -0.19; O 78: 0.87 0.67 2.55; O 75: 2.76 -0.57 0.56; O 123: -1.98 -1.06 -2.09; Zn 46: -0.72 0.08 -3.09; O 132: 0.29 -3.11 -0.92; O 106: 0.56 -2.30 2.25; O 87: 0.71 3.03 1.02; Zn 22: -0.44 -3.30 0.95; O 91: -1.67 -0.67 2.97; O 150: -2.18 -2.72 0.25; O 73: 0.26 3.09 -1.71; O 82: 2.86 2.43 -0.65; Zn 49: -0.76 0.96 3.64; In 14: 2.05 2.04 -2.61", "about_this_form": ["In r²SCAN this form's highest filled level lies over the conduction edge or within 0.3 eV of it, so in a larger cell the band may take its electrons."], "O": "atom 78", "is": "the most changed O within 4 Å", "neighbours_(and_how_many_O_each_metal_has)": "Zn at 1.95 Å (3 O), Zn at 1.98 Å (4 O), In at 2.09 Å (5 O), In at 2.13 Å (6 O)", "from_the_defect_Å": 2.78, "in_the_perfect_film": "Zn at 1.95 Å (4 O), Zn at 1.98 Å (4 O), In at 2.08 Å (6 O), In at 2.08 Å (6 O)", "moved_from_there_Å": 0.12, "initial-state_shift_in_r²SCAN_eV": -0.4, "of_which_the_change_from_the_perfect_film_eV": 0.2, "absorption_in_the_perfect_film": {"cross-section_in_Mb_at_every_0.5_eV_from_528_eV": {"r²SCAN, whole hole": "0.00 0.00 0.00 0.00 0.01 0.02 0.06 0.13 0.22 0.30 0.42 0.58 0.67 0.66 0.65 0.68 0.75 0.84 0.92 1.13 1.26 1.07 0.88 0.79 0.72 0.65 0.55 0.45 0.38 0.37 0.37 0.35 0.35 0.32 0.31 0.34 0.33 0.30 0.28 0.27 0.25", "r²SCAN, half a hole": "0.00 0.00 0.00 0.01 0.03 0.06 0.11 0.18 0.23 0.30 0.43 0.57 0.62 0.60 0.59 0.61 0.68 0.78 0.94 1.20 1.33 1.31 1.22 1.07 1.01 0.93 0.74 0.58 0.54 0.52 0.50 0.47 0.43 0.40 0.43 0.41 0.37 0.35 0.33 0.30 0.29", "LAK, whole hole": "0.00 0.00 0.00 0.00 0.01 0.02 0.06 0.13 0.22 0.29 0.39 0.55 0.66 0.66 0.65 0.68 0.73 0.81 0.89 1.11 1.22 1.03 0.85 0.75 0.68 0.63 0.54 0.44 0.37 0.36 0.36 0.35 0.33 0.32 0.31 0.32 0.32 0.29 0.28 0.26 0.24"}, "peaks_in_eV_(and_Mb)": {"r²SCAN, whole hole": "537.9 (1.27)", "r²SCAN, half a hole": "538.1 (1.33)", "LAK, whole hole": "537.9 (1.23)"}, "edge_eV": {"r²SCAN, whole hole": 532.18, "r²SCAN, half a hole": 532.16, "LAK, whole hole": 532.23}, "mean_energy_eV": {"r²SCAN, whole hole": 538.78, "r²SCAN, half a hole": 539.12, "LAK, whole hole": 538.77}}, "absorption_with_the_defect": {"cross-section_in_Mb_at_every_0.5_eV_from_528_eV": {"r²SCAN, whole hole": "0.00 0.00 0.00 0.00 0.02 0.06 0.13 0.21 0.30 0.37 0.43 0.51 0.62 0.70 0.73 0.76 0.74 0.68 0.74 0.97 1.11 0.97 0.84 0.79 0.73 0.67 0.56 0.47 0.45 0.45 0.43 0.38 0.36 0.35 0.34 0.35 0.31 0.28 0.29 0.28 0.27", "r²SCAN, half a hole": "0.00 0.00 0.01 0.03 0.08 0.13 0.19 0.27 0.35 0.41 0.44 0.52 0.62 0.66 0.72 0.76 0.72 0.68 0.82 1.06 1.15 1.11 1.08 1.02 0.99 0.89 0.70 0.60 0.58 0.57 0.54 0.51 0.49 0.46 0.45 0.39 0.34 0.34 0.33 0.31 0.32", "LAK, whole hole": "0.00 0.00 0.00 0.01 0.03 0.07 0.13 0.21 0.30 0.35 0.40 0.49 0.61 0.70 0.73 0.75 0.70 0.64 0.72 0.96 1.07 0.92 0.80 0.74 0.69 0.64 0.54 0.45 0.44 0.44 0.42 0.37 0.36 0.35 0.34 0.34 0.30 0.27 0.28 0.27 0.27"}, "peaks_in_eV_(and_Mb)": {"r²SCAN, whole hole": "535.5 (0.76), 537.9 (1.11)", "r²SCAN, half a hole": "535.5 (0.76), 537.9 (1.15)", "LAK, whole hole": "535.4 (0.75), 537.9 (1.08)"}, "edge_eV": {"r²SCAN, whole hole": 531.71, "r²SCAN, half a hole": 531.39, "LAK, whole hole": 531.71}, "mean_energy_eV": {"r²SCAN, whole hole": 538.76, "r²SCAN, half a hole": 538.97, "LAK, whole hole": 538.75}}, "change_from_the_perfect_film_eV": {"edge": {"r²SCAN, whole hole": -0.46, "r²SCAN, half a hole": -0.77, "LAK, whole hole": -0.53}, "mean energy": {"r²SCAN, whole hole": -0.02, "r²SCAN, half a hole": -0.15, "LAK, whole hole": -0.02}}, "run_times": ["r²SCAN ground state, with core levels and field gradients, in VASP, 2 runs (152 to 153 atoms): 362 to 985 s each on 16 vCPUs (AMD EPYC, Intel Xeon).", "r²SCAN single point with a core hole, and its absorption at that density, in VASP, 2 runs (152 to 153 atoms): 1,031 to 1,153 s each on 16 vCPUs (Intel Xeon).", "r²SCAN single point with half a core hole, and its absorption at that density, in VASP, 2 runs (152 to 153 atoms): 1,472 to 1,589 s each on 16 vCPUs (AMD EPYC, Intel Xeon).", "LAK single point with a core hole, and its absorption at that density, in VASP, 2 runs (152 to 153 atoms): 1,104 to 1,688 s each on 16 vCPUs (AMD EPYC, Intel Xeon).", "LAK ground state, with core levels and field gradients, in VASP, 2 runs (152 to 153 atoms): 437 to 552 s each on 16 vCPUs (AMD EPYC, Intel Xeon)."]}